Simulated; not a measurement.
{"formula": "C12H24Br8Fe3N24", "space_group": "P-3", "property": "magnetic ground state among collinear orders", "method": {"name": "r²SCAN+rVV10", "program": "dft", "known_error": "On insulators without a U in our tests, it told rightly whether a magnet has a net moment or is an antiferromagnet in 124 of 135, missed measured ordered moments by 0.4 μB on average, and gave an order to 9 of 22 that really have none. Its competing phases and elements may have used any of our builds. Put on one zero, their energies agreed within 0.13 meV per atom in nine of ten, but about one magnetic run in fifty ended in another state."}, "notes": ["The moments are spins alone, and a site's is that within a sphere whose radius is about 0.4 of its atom's shortest bond.", "A label such as Fe2 counts that element's sites, in the structure's order.", "Without a U, the gap in r²SCAN+rVV10 of a compound with moments on an open d shell can be several times too narrow."], "caution": "Some of these results are doubtful; see the notes after them.", "structure": {"cell": {"a": 12.533, "c": 6.673}, "sites": [["Fe", "1a", 0, 0, 0], ["Fe", "2d", "1/3", "2/3", 0.0402], ["C", "6g", -0.0019, 0.3777, 0.4028], ["C", "6g", 0.0336, 0.8058, 0.7975], ["N", "6g", 0.0308, 0.2908, 0.321], ["N", "6g", 0.0348, 0.143, 0.1663], ["N", "6g", 0.0693, 0.8574, 0.2656], ["N", "6g", 0.1403, 0.3007, 0.3589], ["H", "6g", 0.0086, 0.3799, 0.5648], ["H", "6g", 0.0593, 0.468, 0.3384], ["H", "6g", 0.0972, 0.6534, 0.6361], ["H", "6g", 0.1256, 0.8357, 0.8498], ["Br", "2d", "1/3", "2/3", 0.3896], ["Br", "6g", 0.1548, 0.493, 0.9197]], "relaxed_in": "r²SCAN+rVV10", "starting_structure": "a measured one from the Crystallography Open Database"}, "values": {"magnetic_order": "antiferromagnetic", "kind_of_order_is_decided_in_this_method": false, "net_moment_μB_per_formula_unit": 0.0, "site_moments_μB": {"Fe2": [3.78, -3.78], "Br1": [0.16, -0.16], "Br2": [0.15, -0.15]}, "list_of_orders": [{"order": "the ground state's order (spins opposed in none of the Fe2–Fe2 pairs at 6.67 Å and all at 7.26 Å)", "energy_meV_per_magnetic_atom": -0.7}, {"order": "spins opposed in none of the Fe2–Fe2 pairs at 6.67 Å and 2/3 at 7.26 Å", "energy_meV_per_magnetic_atom": -0.4}, {"order": "spins opposed in none of the Fe2–Fe2 pairs at 6.67 Å and 1/3 at 7.26 Å", "energy_meV_per_magnetic_atom": -0.2}, {"order": "parallel spins", "energy_meV_per_magnetic_atom": 0}, {"order": "spins opposed in all of the Fe2–Fe2 pairs at 6.67 Å and all at 7.26 Å", "energy_meV_per_magnetic_atom": 0.2}]}, "ground_state": {"method": "r²SCAN+rVV10", "program": "dft", "energy_above_hull_meV_per_atom": 274}, "notes_on_the_results": {"notes": ["By their coarse meshes of k-points, the list's energies can be several meV off.", "The magnetic order is undecided, since the lowest states are too close to rank with confidence. One of them has a net moment of 10.0 μB per formula unit, and the values are for another. Spins are parallel out to 6.67 Å, and opposed in all of the Fe2–Fe2 pairs at 7.26 Å and in all at 9.49 Å. The spins form alternating (100) layers, 3.6 to 7.2 Å apart. With its spins parallel, the net moment is 10.00 μB per formula unit, which counts the spin outside the spheres too.", "This is the lowest state found from 14 collinear starts. The list's distances and energies, per magnetic atom, are from rougher runs with fewer k-points, on the structure relaxed from parallel spins. With the full k-points, and relaxed only where that promised a gain, this state lies 0.7 meV per magnetic atom below parallel spins. Relaxing this order promised next to no gain, so its structure is the one to which the parallel start relaxed. In the rougher runs, an opposed order at +0.2 meV per magnetic atom has a gap in r²SCAN+rVV10 that is 0.06 eV wider than parallel spins'. The list leaves out further states, from +0.4 up. The atoms that count as magnetic here are 2/3 of the Fe."]}}